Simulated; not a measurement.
{"formula": "Ba3In4O9", "space_group": "R32", "property": "Seebeck coefficient against doping and temperature", "of": {"carriers": "holes"}, "method": {"name": "Boltzmann equation at a constant relaxation time, on r²SCAN's bands with spin–orbit coupling", "program": "The DFT code and BoltzTraP2 26.3.1", "known_error": "In our only tests with gaps over 1 eV in r²SCAN, on three oxides and TiCoSb, whose gaps reach 2.2 eV, it fell short of all 14 measured coefficients, typically by a third. Our checks add no k-points between the lines that a note describes, so a value can occasionally be off by several times what they show, above all where many bands cross near an edge, as in a supercell."}, "notes": ["Each mass is that of one parabolic band with as many holes and the same conductivity or Seebeck coefficient.", "The values without an axis are for grains of all orientations side by side.", "While one sign of carrier conducts, the coefficient depends on how the relaxation time changes with energy, and not on its length. The second set of values has scattering in proportion to the density of states, which in doped crystals missed measurements by more, nearly always falling short, and sometimes had the wrong sign.", "Doping only moves the Fermi level in the static crystal's bands, which is crude at 10²¹ per cm³. Phonon drag and polarons are left out, and whether the crystal can be so doped or so heated isn't calculated.", "The remaining notes are on the crystal's structure and ground state.", "The gap of an oxide of Zn, Cd, In or tetravalent Sn in r²SCAN is often half the real one."], "caution": "Some of these results are doubtful; see the notes after them.", "structure": {"cell": {"a": 5.91, "c": 24.476}, "sites": [["Ba", "3a", 0, 0, 0], ["Ba", "6c", 0, 0, 0.4196], ["In", "6c", 0, 0, 0.1593], ["In", "6c", 0, 0, 0.2822], ["O", "9d", 0.4595, 0, 0], ["O", "18f", 0.0129, 0.5396, 0.4434]], "relaxed_in": "r²SCAN", "starting_structure": "a calculated one, made by putting other elements into a structure from the Materials Project or the Crystallography Open Database and relaxing it with the learned potential PET-OMat"}, "values": {"net_doping_per_cm3": [1e+18, 1e+19, 1e+20, 1e+21], "seebeck_coefficient_microvolt_per_K": {"300 K": [766, 568, 369, 170], "600 K": [810, 612, 413, 213], "900 K": [843, 645, 446, 248]}, "seebeck_coefficient_with_scattering_by_density_of_states_microvolt_per_K": {"300 K": [760, 562, 365, 181], "600 K": [814, 616, 417, 217], "900 K": [836, 638, 439, 239]}, "seebeck_coefficient_by_axis_microvolt_per_K": {"a": {"300 K": [767, 569, 370, 171], "600 K": [806, 608, 409, 208], "900 K": [833, 635, 436, 237]}, "c": {"300 K": [750, 552, 353, 150], "600 K": [860, 662, 464, 276], "900 K": [925, 726, 528, 334]}}, "conductivity_over_relaxation_time_1e18_per_ohm_m_s": {"300 K": [0.011, 0.11, 1.1, 10], "600 K": [0.0084, 0.084, 0.83, 7.8], "900 K": [0.0067, 0.067, 0.67, 6.4]}, "conductivity_over_relaxation_time_by_axis_1e18_per_ohm_m_s": {"a": {"300 K": [0.016, 0.16, 1.6, 14], "600 K": [0.012, 0.12, 1.2, 11], "900 K": [0.009, 0.09, 0.89, 8.5]}, "c": {"300 K": [0.0024, 0.024, 0.24, 2.1], "600 K": [0.0019, 0.019, 0.19, 1.8], "900 K": [0.0021, 0.021, 0.21, 2.1]}}, "fermi_level_below_the_valence_band_top_eV": {"300 K": [-0.18, -0.12, -0.06, 0.01], "600 K": [-0.4, -0.28, -0.16, -0.03], "900 K": [-0.64, -0.46, -0.28, -0.09]}, "conductivity_mass_in_electron_masses": {"300 K": [2.5, 2.5, 2.5, 2.7], "600 K": [3.4, 3.4, 3.4, 3.6], "900 K": [4.2, 4.2, 4.2, 4.4]}, "seebeck_mass_in_electron_masses": {"300 K": [8.2, 8.2, 8.2, 7.3], "600 K": [5.8, 5.8, 5.8, 5.4], "900 K": [5.0, 5.0, 5.0, 4.8]}, "highest_power_factor_over_relaxation_time_1e10_W_per_m_K2_s": {"300 K": 30, "600 K": 36, "900 K": 39}, "doping_at_that_power_factor_per_cm3": {"300 K": 8e+20, "600 K": 1e+21, "900 K": 1e+21}, "seebeck_coefficient_at_that_power_factor_microvolt_per_K": {"300 K": 190, "600 K": 213, "900 K": 248}, "gap_of_these_bands_eV": 2.26}, "ground_state": {"method": "r²SCAN", "program": "dft", "energy_above_hull_meV_per_atom": 18, "magnetic_order": "none"}, "notes_on_the_results": {"notes": ["The bands have a gap of 2.26 eV, against a gap of 2.26 eV without spin–orbit coupling.", "Within 0.3 eV of their top, the valence bands have maxima at the zone-boundary point k = (0.5, 0, 0.5) (3 valleys), at Γ (one valley, 0.03 eV lower), at the zone-boundary point k = (0, 0, 1.5) (one valley, 0.06 eV lower), at Γ (one valley, 0.17 eV lower) and further off at other points. Here k is in the reciprocal axes of the conventional cell. Valleys with a barrier of under 15 meV between them count as one. Where two bands cross, the interpolation can make the crossing look like a valley.", "The sums count the calculated bands' states within 1.2 eV of the band edges, with BoltzTraP2's limit on the Fermi function's argument (fd._FD_XMAX) set to 60. For the second set, our script finds the mean squared velocity at each energy in bins of 0.005 meV, on up to eight randomly shifted k-meshes.", "BoltzTraP2 interpolated the bands from 360 k-points that symmetry leaves distinct, and misses further points near the edges by about 1 meV. The crystal's lattice planes lie up to 8.2 Å apart, so each k-point near a band edge was put on a line of 16 across the zone, at right angles to those planes. As a check, the sums were repeated with lines of half as many, and with a Fourier series that is smoother from one line to the next, each time with other random shifts. That changes the given tables of Seebeck coefficients and conductivities by 3% or less, with a coefficient's size taken as at least 86 μV/K and at most 500.", "The highest power factor is sought among the dopings of 10¹⁷ to 10²¹ per cm³ that give the coefficient the carriers' own sign, and leave the Fermi level within 0.5 eV of the gap. At 600 and 900 K it is still rising at one of those limits."]}, "run_times": {"this_property": ["r²SCAN+SOC single point with band energies, 4 runs (16 atoms, 49 k-points): from 27 s (bands at 28 k-points) to 2.3 min (bands at 222 k-points) on 16 vCPUs, summing to 4.7 min.", "BoltzTraP2, band interpolation and Boltzmann transport, 3 runs (16 atoms, 28 bands): from 27 s (224 irreducible k-points) to 40 s (360 irreducible k-points) on 4 vCPUs (AMD EPYC), summing to 95 s.", "BoltzTraP2, band interpolation and search for valleys (16 atoms, 28 bands, 144 irreducible k-points): 4 s on 4 vCPUs (AMD EPYC).", "Together these used 81 vCPU-minutes."]}}